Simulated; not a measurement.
{"formula": "BaHI2", "space_group": "C2/m", "property": "band gap", "method": {"name": "HSE06, without phonons or spin–orbit coupling, but for the values that name the coupling", "program": "dft"}, "notes": ["The change that spin–orbit coupling makes to the gap is from HSE06 made self-consistent with it.", "Coordinates of k are in the reciprocal axes of the conventional cell."], "caution": "The crystal's structure or ground state is in some doubt; see the notes after the results.", "values": {"band_gap_eV": 4.59, "gap_type": "indirect", "valence_top_at": "Γ", "conduction_bottom_at": "zone-boundary point k = (1, 0, −0.5)", "least_direct_gap_eV": 4.82, "least_direct_gap_at": "zone-boundary point k = (1, 0, −0.5)", "band_gap_with_spin_orbit_eV": 4.34, "least_direct_gap_with_spin_orbit_eV": 4.67}, "structure": {"cell": {"a": 15.909, "b": 5.173, "c": 8.833, "beta": 121.76}, "sites": [["Ba", "4i", 0.2274, 0, 0.2294], ["H", "4i", 0.0011, 0, 0.9585], ["I", "4i", 0.1302, 0, 0.7764], ["I", "4i", 0.3867, 0, 0.6859]], "relaxed_in": "r²SCAN+rVV10", "starting_structure": "a calculated one from the Open Quantum Materials Database"}, "ground_state": {"method": "r²SCAN+rVV10", "program": "dft", "energy_above_hull_meV_per_atom": 67, "band_gap_eV": 4.0, "band_gap_with_spin_orbit_eV": 3.78, "magnetic_order": "none"}, "notes_on_the_results": {"notes": ["The remaining notes are on the crystal's structure and ground state.", "The crystal's relaxation began in space group P-1 with 8 atoms in the primitive cell, and ended within 0.03 Å of the higher symmetry of space group C2/m.", "The crystal's strongest bonds, judged by their lengths, formed layers before its relaxation, and now form a three-dimensional network."], "on_the_method": {"known_error": "In our tests on ten ionic halides to which it gave 4 to 6 eV, HSE06 was 1.1 to 2.6 eV narrower than the measured band gap."}}, "run_times": {"this_property": ["HSE06 single point with band energies, 2 runs (8 atoms): 14 s (12 k-points, bands at 1 k-point) and 16 s (24 k-points, bands at 7 k-points) on 16 vCPUs (Intel Xeon).", "HSE06+SOC single point with band energies (8 atoms, 12 k-points, bands at 1 k-point): 57 s on 16 vCPUs (Intel Xeon).", "Together these used 23 vCPU-minutes."]}}